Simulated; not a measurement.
{"formula": "C22H28I2N4Ni", "space_group": "P-1", "property": "spin–orbit splittings at the band edges", "method": {"name": "r²SCAN with spin–orbit coupling", "program": "dft", "known_error": "In our tests on 11 semiconductors with no atom heavier than tellurium, r²SCAN's split-off energies were typically 5% under the measured ones (in Carrier and Wei, arXiv:cond-mat/0403409), while its gaps are usually too narrow, and its spin splittings have had only one test against measurement (Sakano et al., arXiv:1205.3005)."}, "notes": ["The bands, and so the gap, were made self-consistent with spin–orbit coupling, with no atom moved.", "The crystal has an inversion, which with time reversal keeps every level twofold, so no band's spins are split.", "Coordinates of k are in the reciprocal axes of the conventional cell.", "The remaining notes are on the crystal's structure and ground state.", "In a crystal of molecules, the gap in r²SCAN+rVV10 was typically 35 to 45% narrower than by G₀W₀ in our tests."], "structure": {"cell": {"a": 8.06, "b": 8.732, "c": 9.794, "alpha": 111.12, "beta": 110.77, "gamma": 96.21}, "sites": [["N", "2i", 0.0428, 0.1741, 0.3282], ["N", "2i", 0.2107, 0.8161, 0.8432], ["H", "2i", 0.1189, 0.3042, 0.6663], ["H", "2i", 0.1045, 0.5682, 0.2415], ["H", "2i", 0.1957, 0.0313, 0.4289], ["H", "2i", 0.1953, 0.6303, 0.006], ["H", "2i", 0.2692, 0.0996, 0.3038], ["H", "2i", 0.3135, 0.2492, 0.5009], ["H", "2i", 0.3423, 0.9429, 0.0903], ["H", "2i", 0.3664, 0.5773, 0.9387], ["H", "2i", 0.3874, 0.5502, 0.432], ["H", "2i", 0.3891, 0.2207, 0.7785], ["H", "2i", 0.4653, 0.6644, 0.7274], ["H", "2i", 0.4875, 0.8719, 0.9955], ["H", "2i", 0.4707, 0.6064, 0.2192], ["H", "2i", 0.4318, 0.8102, 0.285], ["Ni", "1a", 0, 0, 0], ["C", "2i", 0.0059, 0.6878, 0.4187], ["C", "2i", 0.0489, 0.7483, 0.5823], ["C", "2i", 0.0565, 0.8703, 0.8311], ["C", "2i", 0.1322, 0.6173, 0.3682], ["C", "2i", 0.2121, 0.7407, 0.6924], ["C", "2i", 0.2155, 0.136, 0.395], ["C", "2i", 0.2942, 0.6078, 0.4778], ["C", "2i", 0.3382, 0.6698, 0.6424], ["C", "2i", 0.3368, 0.6778, 0.0255], ["C", "2i", 0.353, 0.8362, 0.9949], ["C", "2i", 0.4706, 0.7208, 0.1978], ["I", "2i", 0.1597, 0.2591, -0.0006]], "relaxed_in": "r²SCAN+rVV10", "starting_structure": "a measured one from the Crystallography Open Database"}, "values": {"r²SCAN_gap_without_the_coupling_eV": 2.22, "r²SCAN_gap_with_the_coupling_eV": 2.17, "valence_top_at": "zone-boundary point k = (0, 0.5, 0)", "conduction_bottom_at": "zone-boundary point k = (0, 0, 0.5)", "valence_spin_splitting_meV": 0, "valence_spin_splitting_coefficient_α_eV_Å": 0, "conduction_spin_splitting_meV": 0, "conduction_spin_splitting_coefficient_α_eV_Å": 0}, "ground_state": {"method": "r²SCAN+rVV10", "program": "dft", "energy_above_hull_meV_per_atom": 143, "magnetic_order": "none"}, "notes_on_the_results": {"notes": ["Without the coupling, neither edge is a threefold level that lies clear of the other bands, so no split-off energy is given.", "The remaining notes are on the crystal's structure and ground state.", "Its volume ends 6% smaller than in the measured structure from which it began. The calculation leaves out thermal and zero-point expansion."]}, "run_times": {"this_property": ["r²SCAN single point, 2 runs (57 atoms): 8 s (3×3×3 k-mesh) and 14 s (80 k-points) on 16 vCPUs (AMD EPYC).", "r²SCAN single point with band energies, 2 runs (57 atoms, 3×3×3 k-mesh): 16 s (bands at 52 k-points) and 68 s (bands at 96 k-points) on 16 vCPUs.", "r²SCAN+SOC single point with band energies (57 atoms, 3×3×3 k-mesh, with a search for the band edges over many further k-points): 22 s on 16 vCPUs (AMD EPYC).", "Together these used 34 vCPU-minutes."]}}